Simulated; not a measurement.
{"material": "amorphous Si₇₁H₁₉O₁₀ at 2.207 g/cm³", "nominal_atomic_percent": {"H": 19.0, "O": 10.0, "Si": 71.0}, "how_its_cells_were_made": "Learned potentials (NEPs) cooled 6 melts of about 116 atoms (starting temperature 2500 to 3100 K) at 5.4 to 110 K/ps, at the stated density. Of several coolings of each, the amorphous one of lowest energy was annealed by the learned potential PET-MAD. The amorphous ones were 6 from NEP89. VASP, in r²SCAN+rVV10 without spin, then relaxed each glass's atoms at 0 K. Springs hindered gas molecules from forming while it was hot, and O from bonding to C or H. The density is an input. So fast a quench leaves far more dangling bonds than a real film has, and the composition may really crystallise or unmix.", "cell": "Number 2 of 6. One cell's values scatter about the glass's.", "atoms_in_the_cell": {"H": 22, "O": 11, "Si": 81}, "structure": {"method": "A learned potential's quench, last relaxed in r²SCAN+rVV10 by our DFT code.", "cubic_cell_side_angstrom": 12.3, "positions_angstrom": {"H": [[0.96, 2.1, 11.45], [11.56, 2.4, 4.55], [7.03, 7.72, 3.78], [7.75, 8.59, 0.03], [7.61, 11.74, 7.63], [5.7, 6.91, 7.04], [6.51, 6.85, 1.53], [5.38, 7.61, 9.23], [5.76, 10.39, 11.57], [7.74, 8.45, 6.14], [9.42, 0.0, 9.08], [11.39, 12.28, 4.22], [6.14, 0.23, 0.18], [10.69, 8.85, 0.22], [8.74, 4.56, 4.65], [9.02, 6.94, 2.8], [7.15, 5.14, 3.01], [10.53, 8.66, 3.38], [9.67, 1.72, 2.17], [5.61, 9.61, 8.89], [7.56, 10.92, 9.87], [10.73, 5.16, 5.72]], "O": [[8.66, 0.36, 5.21], [8.17, 11.13, 0.73], [6.88, 10.61, 5.34], [10.38, 10.06, 8.38], [9.93, 10.65, 11.02], [10.58, 11.68, 1.12], [6.24, 10.7, 2.43], [7.23, 0.68, 2.5], [8.63, 10.85, 3.38], [9.48, 10.38, 5.91], [9.26, 0.81, 11.65]], "Si": [[5.44, 3.2, 1.38], [3.7, 10.36, 3.95], [1.22, 10.69, 0.22], [5.78, 1.54, 11.86], [11.1, 2.09, 9.0], [2.52, 3.08, 7.85], [3.44, 1.6, 11.55], [2.43, 10.09, 8.2], [0.03, 9.11, 5.75], [1.7, 12.09, 7.26], [11.78, 0.34, 7.07], [7.66, 7.41, 11.41], [4.75, 10.54, 8.12], [2.12, 1.34, 3.98], [2.06, 3.58, 3.5], [12.13, 12.24, 1.19], [11.82, 5.64, 8.25], [10.71, 7.88, 4.63], [10.89, 4.5, 2.75], [4.47, 10.15, 12.28], [1.86, 8.24, 6.86], [4.65, 5.9, 6.68], [7.47, 4.15, 1.94], [10.71, 9.65, 9.95], [5.78, 1.42, 2.91], [3.01, 6.85, 5.35], [9.2, 2.86, 3.02], [1.3, 10.03, 3.92], [12.22, 2.09, 0.22], [5.58, 4.5, 5.11], [10.21, 2.09, 11.22], [3.62, 8.07, 11.69], [7.11, 3.86, 9.49], [1.6, 7.87, 10.48], [6.65, 1.56, 9.7], [5.05, 0.8, 6.34], [9.05, 4.08, 10.95], [5.99, 7.57, 2.72], [3.95, 6.68, 3.22], [5.08, 9.58, 2.18], [11.54, 5.71, 4.59], [3.51, 5.08, 8.5], [1.65, 6.64, 8.54], [0.44, 0.33, 9.37], [1.42, 5.1, 5.18], [0.55, 3.8, 1.73], [11.48, 7.82, 0.96], [0.39, 12.16, 3.48], [7.74, 5.33, 5.46], [4.82, 0.57, 8.64], [9.51, 2.68, 7.23], [1.07, 8.91, 1.82], [9.92, 6.34, 1.76], [8.36, 4.68, 7.64], [0.55, 3.92, 7.07], [2.67, 1.31, 9.35], [2.87, 1.45, 6.16], [9.59, 7.53, 10.0], [5.02, 4.82, 10.29], [4.24, 4.39, 3.16], [3.7, 3.88, 12.09], [3.15, 11.98, 0.59], [6.19, 2.3, 5.08], [3.78, 0.15, 2.85], [8.76, 7.42, 5.83], [2.68, 7.24, 1.38], [8.38, 11.1, 4.97], [7.97, 12.08, 9.03], [10.84, 5.53, 10.35], [9.5, 11.61, 12.24], [9.69, 6.63, 7.85], [8.37, 5.51, 0.3], [10.81, 10.53, 6.86], [8.47, 1.98, 5.19], [0.78, 10.08, 10.22], [1.84, 5.25, 0.47], [11.49, 2.42, 6.04], [7.63, 11.43, 2.23], [0.21, 6.45, 11.67], [5.28, 10.86, 5.76], [5.46, 7.08, 10.63]]}}, "density": {"method": "It's an input.", "g_per_cm3": 2.21}, "pressure": {"method": "The static pressure at that density, in r²SCAN+rVV10 by our DFT code.", "known_error": "It was within 1.5 GPa of VASP's in 19 films. It depends on the quench, and isn't a prediction of a deposited film's stress.", "gpa": 1.9}, "thermal_conductivity": {"method": "Calculated by the harmonic theory of Allen and Feldman, in r²SCAN+rVV10 without spin, by our plane-wave PAW DFT code. That relaxed the cell's atoms again at its volume, to 0.003 eV/Å, and found its force constants by perturbation theory, at 500 eV and the k-point (¼, ¼, ¼). They were interpolated to 4×4×4 wavevectors. The long-ranged forces of the Born charges are left out in this cell, where the filled and empty levels at that k-point, which may be a defect's, lie within 0.5 eV, and the levels there are smeared by 0.05 eV. A mode's diffusivity sums its couplings to the others by the heat flux, and we gave that sum's delta function a Gaussian's standard deviation of 1.2 meV, which is four spacings of the lower half of the modes. The modes have Bose–Einstein statistics, and the structure is frozen at every temperature. Anharmonicity, the long free paths of sound waves, any electrons' heat and a film's interfaces are left out.", "known_error": "It failed its check, and can read far too low. For 17 films of silicon nitride, silicon and carbon at room temperature, it gave a median 0.7 of the measured value, and 0.4 to 1.0 for eight in ten. It told them apart no better than one constant does. Hydrogenated silicon came out at a third of the measured value, and a bulk diamond-like carbon at under a tenth. Three carbon films read 0.8 to 1.5 at room temperature, and 0.4 to 0.9 at 100 K.", "cautions": ["Some of these results are doubtful; see the notes after them."], "at_300_k_w_per_m_k": 0.614, "along_x_y_and_z_at_300_k_w_per_m_k": [0.635, 0.581, 0.627], "by_temperature_w_per_m_k": {"100 K": 0.377, "150 K": 0.486, "200 K": 0.55, "250 K": 0.589, "300 K": 0.614, "400 K": 0.643, "500 K": 0.658, "600 K": 0.666}, "notes_on_the_results": {"cautions": ["In this cell, halving or doubling the Gaussian changes the value at 100 K by 11%."]}}, "run_times": ["r²SCAN+rVV10 relaxation, perturbation theory and Allen–Feldman sums in our DFT code (114 atoms): 1,730 s on 16 vCPUs (AMD EPYC)."]}